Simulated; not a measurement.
{"series": "Cu adatoms on graphene, under strain", "what_changes": "the biaxial strain", "about": "These values are gathered from the members' own records, and the series may have further members that aren't given here. A pair of members is compared in the methods that have both. The methods disagree on it if two put it in opposite orders, each by more than any stated margin, and it's otherwise too close to tell if one is within that margin. Signs are counted likewise. A percentage is null where the mean size is within the margin. Agreement between methods doesn't show that they're right.", "quantities": [{"quantity": "barrier for hopping, in the easiest direction, in eV", "methods_and_checks": ["Plane-wave PAW in the DFT code. Sites and paths were searched on a learned potential that was corrected to each member's first method, and were converged in every semilocal one, while any hybrid's values are single points. A barrier for hopping is the highest saddle on the lowest route that was found from the adatom's lowest site to a copy of it, less that site's energy. On flat faces, mostly of metals, r²SCAN+rVV10's barriers have a median error of 26% against 87 measurements, which misses our mark of 20%. Only 9 of them weren't on metals."], "members": [{"member": "no strain", "r²SCAN+rVV10": 0.004, "rev-vdW-DF2": 0.007, "PBEsol": 0.013}, {"member": "1.5% of biaxial tension", "r²SCAN+rVV10": 0.006, "rev-vdW-DF2": 0.005, "PBEsol": 0.02}, {"member": "3% of biaxial tension", "r²SCAN+rVV10": 0.011, "rev-vdW-DF2": 0.003, "PBEsol": 0.029}], "agreement": {"margin": 0.02, "all methods": {"on_each_member's_sign": {"agree": 0, "disagree": 0, "too_close_to_tell": 3}, "on_each_pair's_order": {"agree": 0, "disagree": 0, "too_close_to_tell": 3}}, "rev-vdW-DF2 against r²SCAN+rVV10": {"on_each_member's_sign": {"agree": 0, "disagree": 0, "too_close_to_tell": 3}, "on_each_pair's_order": {"agree": 0, "disagree": 0, "too_close_to_tell": 3}, "mean_difference": -0.002, "mean_absolute_difference_as_percent_of_the_mean_size": null, "mean_absolute_difference_in_changes_between_members_as_percent_of_their_mean_size": null}, "PBEsol against r²SCAN+rVV10": {"on_each_member's_sign": {"agree": 0, "disagree": 0, "too_close_to_tell": 3}, "on_each_pair's_order": {"agree": 0, "disagree": 0, "too_close_to_tell": 3}, "mean_difference": 0.0137, "mean_absolute_difference_as_percent_of_the_mean_size": null, "mean_absolute_difference_in_changes_between_members_as_percent_of_their_mean_size": null}}}, {"quantity": "adsorption energy, in eV", "methods_and_checks": ["Plane-wave PAW in the DFT code. Sites and paths were searched on a learned potential that was corrected to each member's first method, and were converged in every semilocal one, while any hybrid's values are single points. An adsorption energy is from the clean slab and the free atom, and is negative where the atom binds. Against 26 measured adsorption energies of metal atoms, nearly all on metals, r²SCAN+rVV10's median error is 26% (0.53 eV; always guessing the measured median gives 15%), and it binds too strongly in 21. That misses our mark of 10%."], "members": [{"member": "no strain", "r²SCAN+rVV10": -0.622, "rev-vdW-DF2": -0.409, "PBEsol": -0.549}, {"member": "1.5% of biaxial tension", "r²SCAN+rVV10": -0.671, "rev-vdW-DF2": -0.453, "PBEsol": -0.616}, {"member": "3% of biaxial tension", "r²SCAN+rVV10": -0.728, "rev-vdW-DF2": -0.508, "PBEsol": -0.695}], "agreement": {"margin": 0.02, "all methods": {"on_each_member's_sign": {"agree": 3, "disagree": 0}, "on_each_pair's_order": {"agree": 3, "disagree": 0}}, "rev-vdW-DF2 against r²SCAN+rVV10": {"on_each_member's_sign": {"agree": 3, "disagree": 0}, "on_each_pair's_order": {"agree": 3, "disagree": 0}, "mean_difference": 0.217, "mean_absolute_difference_as_percent_of_the_mean_size": 32.2, "mean_absolute_difference_in_changes_between_members_as_percent_of_their_mean_size": 6.6}, "PBEsol against r²SCAN+rVV10": {"on_each_member's_sign": {"agree": 3, "disagree": 0}, "on_each_pair's_order": {"agree": 3, "disagree": 0}, "mean_difference": 0.0537, "mean_absolute_difference_as_percent_of_the_mean_size": 8.0, "mean_absolute_difference_in_changes_between_members_as_percent_of_their_mean_size": 37.7}}}]}